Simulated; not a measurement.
{"formula": "ZrTaAs", "space_group": "Pnma", "property": "Bader charges", "method": {"name": "r²SCAN, with Bader's analysis of the density", "program": "our DFT code", "known_error": "In our tests on over 100 crystals, our DFT code's and VASP's mean charges of an element differed by 0.01 e in the median, and by about 0.3 e at most, in perchlorates, where our DFT code's match a calculation with all the electrons."}, "notes": ["A Bader charge is not an oxidation state: in a salt it's usually smaller, and in an alloy it also counts how the atoms share the space.", "Our own script averages the atoms' charges, and gives any maximum of the density on a bond between two like atoms of a non-metal or metalloid to those atoms.", "Electrons between the atoms, as in an electride, count as an atom's unless the density has a maximum there.", "The values leave out spin–orbit coupling."], "values": {"mean_charges_e": {"Zr": 1.31, "Ta": 0.33, "As": -1.64}, "mean_basin_volumes_Å3": {"Zr": 15.2, "Ta": 18.1, "As": 21.1}}, "structure": {"cell": {"a": 7.041, "b": 3.631, "c": 8.513}, "sites": [["Zr", "4c", 0.0412, 0.25, 0.1677], ["Ta", "4c", 0.1351, 0.25, 0.5594], ["As", "4c", 0.2553, 0.25, 0.8569]], "relaxed_in": "r²SCAN", "starting_structure": "a calculated one from the Open Quantum Materials Database"}, "ground_state": {"method": "r²SCAN", "program": "our DFT code", "energy_above_hull_meV_per_atom": 0, "magnetic_order": "none"}, "run_times": {"this_property": ["Our DFT code, r²SCAN single point with Bader charges (12 atoms, 400 k-points): 62 s on 4 vCPUs (AMD EPYC)."]}}